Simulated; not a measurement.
{"formula": "La3AuN", "space_group": "Pnma", "property": "Bader charges", "method": {"name": "r²SCAN+rVV10, with Bader's analysis of the density", "program": "our DFT code", "known_error": "In our tests on over 100 crystals, our DFT code's and VASP's mean charges of an element differed by 0.01 e in the median, and by about 0.3 e at most, in perchlorates, where our DFT code's match a calculation with all the electrons."}, "notes": ["A Bader charge is not an oxidation state: in a salt it's usually smaller, and in an alloy it also counts how the atoms share the space.", "Our own script averages the atoms' charges, and gives any maximum of the density on a bond between two like atoms of a non-metal or metalloid to those atoms.", "Electrons between the atoms, as in an electride, count as an atom's unless the density has a maximum there.", "The values leave out spin–orbit coupling."], "values": {"mean_charges_e": {"La": 1.35, "Au": -2.21, "N": -1.83}, "mean_basin_volumes_Å3": {"La": 24.3, "Au": 38.0, "N": 15.7}}, "structure": {"cell": {"a": 7.243, "b": 10.065, "c": 6.95}, "sites": [["La", "4c", 0.0242, 0.25, 0.097], ["La", "8d", 0.2104, 0.0478, 0.7041], ["Au", "4c", 0.4411, 0.25, 0.971], ["N", "4a", 0, 0, 0]], "relaxed_in": "r²SCAN+rVV10", "starting_structure": "a calculated one from the Open Quantum Materials Database"}, "ground_state": {"method": "r²SCAN+rVV10", "program": "our DFT code", "energy_above_hull_meV_per_atom": 0, "magnetic_order": "none"}, "run_times": {"this_property": ["Our DFT code, r²SCAN+rVV10 single point with Bader charges (20 atoms, 200 k-points): 35 s on 16 vCPUs (AMD EPYC)."]}}